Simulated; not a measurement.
{"formula": "Sr3Sc2O5Se", "space_group": "P4/mmm", "property": "electric field gradients and quadrupole couplings", "method": {"name": "r²SCAN", "program": "dft", "known_error": "In our tests on 74 crystals, 83 quadrupole couplings of various elements lay typically 10% from the measured ones, and within 25% four times in five, though small ones can be far off."}, "notes": ["The gradients are for atoms at rest. Vzz is the tensor's principal value of largest size. A coupling is the size of eQVzz/h, for the isotope's tabulated quadrupole moment Q (Stone, IAEA, INDC(NDS)-0833, 2021). A site's number counts its element's sites in the structure's order.", "The remaining notes are on the crystal's structure and ground state.", "The gap in r²SCAN is typically 20 to 30% too narrow, by our tests."], "values": {"sites": {"Sr1": {"Vzz_1e21_V_per_m2": 0.87, "asymmetry": 0.0, "isotope": "87Sr", "quadrupole_coupling_size_MHz": 6.43, "highest_NQR_line_MHz": 1.07}, "Sr2": {"Vzz_1e21_V_per_m2": 3.3, "asymmetry": 0.0, "isotope": "87Sr", "quadrupole_coupling_size_MHz": 24.3, "highest_NQR_line_MHz": 4.06}, "Sc": {"Vzz_1e21_V_per_m2": 6.9, "asymmetry": 0.0, "Vzz_axis": "along c (towards a neighbouring O)", "isotope": "45Sc", "quadrupole_coupling_size_MHz": 36.7, "highest_NQR_line_MHz": 7.86}, "O1": {"Vzz_1e21_V_per_m2": -1.72, "asymmetry": 0.0, "isotope": "17O", "quadrupole_coupling_size_MHz": 1.06, "highest_NQR_line_MHz": 0.319}, "O2": {"Vzz_1e21_V_per_m2": 2.15, "asymmetry": 0.41, "isotope": "17O", "quadrupole_coupling_size_MHz": 1.33, "highest_NQR_line_MHz": 0.387}, "Se": {"Vzz_1e21_V_per_m2": 6.09, "asymmetry": 0.0}}}, "structure": {"cell": {"a": 4.089, "c": 10.923}, "sites": [["Sr", "1a", 0, 0, 0], ["Sr", "2g", 0, 0, 0.3407], ["Sc", "2h", 0.5, 0.5, 0.1806], ["O", "1c", 0.5, 0.5, 0], ["O", "4i", 0, 0.5, 0.2038], ["Se", "1d", 0.5, 0.5, 0.5]], "relaxed_in": "r²SCAN", "starting_structure": "a calculated one, made by putting other elements into a structure from the Materials Project or the Crystallography Open Database and relaxing it with the learned potential PET-OMat"}, "ground_state": {"method": "r²SCAN", "program": "dft", "energy_above_hull_meV_per_atom": 27, "magnetic_order": "none"}, "run_times": {"this_property": ["r²SCAN single point with electric field gradients (11 atoms, 196 k-points): 15 s on 4 vCPUs (Intel Xeon)."]}}